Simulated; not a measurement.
{"formula": "C15H20O3", "space_group": "P-1", "property": "electric field gradients and quadrupole couplings", "method": {"name": "r²SCAN+rVV10", "program": "dft", "known_error": "In our tests on 74 crystals, 83 quadrupole couplings of various elements lay typically 10% from the measured ones, and within 25% four times in five, though small ones can be far off."}, "notes": ["The gradients are for atoms at rest. Vzz is the tensor's principal value of largest size. A coupling is the size of eQVzz/h, for the isotope's tabulated quadrupole moment Q (Stone, IAEA, INDC(NDS)-0833, 2021). A site's number counts its element's sites in the structure's order.", "Our tests had no ²H. Where water or a CH₃, NH₃ or NH₄ group turns, a measured coupling is an average, and can be far smaller.", "The remaining notes are on the crystal's structure and ground state.", "In a crystal of molecules, the gap in r²SCAN+rVV10 was typically 35 to 45% narrower than by G₀W₀ in our tests."], "caution": "Some of these results are doubtful; see the notes after them.", "structure": {"cell": {"a": 5.829, "b": 7.531, "c": 14.903, "alpha": 96.27, "beta": 93.87, "gamma": 111.18}, "sites": [["C", "2i", 0.0141, 0.0063, 0.3171], ["C", "2i", 0.0236, 0.4647, 0.1749], ["C", "2i", 0.0579, 0.1814, 0.7487], ["C", "2i", 0.0678, 0.7954, 0.5599], ["C", "2i", 0.052, 0.6304, 0.1207], ["C", "2i", 0.0706, 0.3467, 0.6943], ["C", "2i", 0.145, 0.9678, 0.6197], ["C", "2i", 0.1292, 0.8212, 0.1829], ["C", "2i", 0.1548, 0.5406, 0.7545], ["C", "2i", 0.1594, 0.3513, 0.4395], ["C", "2i", 0.2448, 0.1544, 0.3187], ["C", "2i", 0.3174, 0.3251, 0.3782], ["C", "2i", 0.3513, 0.2188, 0.0452], ["C", "2i", 0.3624, 0.0656, 0.0989], ["C", "2i", 0.3938, 0.115, 0.6089], ["H", "2i", 0.042, 0.672, 0.8706], ["H", "2i", 0.124, 0.3943, 0.9192], ["H", "2i", 0.1143, 0.6863, 0.3406], ["H", "2i", 0.1649, 0.6537, 0.7131], ["H", "2i", 0.192, 0.7786, 0.5114], ["H", "2i", 0.1906, 0.3478, 0.6413], ["H", "2i", 0.1909, 0.6421, 0.0735], ["H", "2i", 0.2049, 0.484, 0.2096], ["H", "2i", 0.2132, 0.4836, 0.4867], ["H", "2i", 0.1884, 0.1632, 0.9949], ["H", "2i", 0.337, 0.3369, 0.0911], ["H", "2i", 0.306, 0.1209, 0.8242], ["H", "2i", 0.3125, 0.8552, 0.2189], ["H", "2i", 0.341, 0.5739, 0.7883], ["H", "2i", 0.3748, 0.1382, 0.273], ["H", "2i", 0.378, 0.1864, 0.5499], ["H", "2i", 0.4707, 0.224, 0.6683], ["H", "2i", 0.4965, 0.4364, 0.3762], ["H", "2i", 0.5235, 0.0433, 0.5958], ["H", "2i", 0.518, 0.2716, 0.0118], ["O", "2i", 0.1429, 0.9714, 0.1272], ["O", "2i", 0.2973, 0.2308, 0.7975], ["O", "2i", 0.4519, 0.968, 0.8831]], "relaxed_in": "r²SCAN+rVV10", "starting_structure": "a measured one from the Crystallography Open Database"}, "values": {"sites": {"C1": {"Vzz_1e21_V_per_m2": 2.37, "asymmetry": 0.41}, "C2": {"Vzz_1e21_V_per_m2": -0.63, "asymmetry": 0.93}, "C3": {"Vzz_1e21_V_per_m2": 3.12, "asymmetry": 0.32}, "C4": {"Vzz_1e21_V_per_m2": 2.62, "asymmetry": 0.27}, "C5": {"Vzz_1e21_V_per_m2": 0.7, "asymmetry": 0.61}, "C6": {"Vzz_1e21_V_per_m2": 0.78, "asymmetry": 0.51}, "C7": {"Vzz_1e21_V_per_m2": 2.88, "asymmetry": 0.26}, "C8": {"Vzz_1e21_V_per_m2": 4.92, "asymmetry": 0.14}, "C9": {"Vzz_1e21_V_per_m2": -0.59, "asymmetry": 0.76}, "C10": {"Vzz_1e21_V_per_m2": 2.91, "asymmetry": 0.23}, "C11": {"Vzz_1e21_V_per_m2": 2.88, "asymmetry": 0.15}, "C12": {"Vzz_1e21_V_per_m2": 2.76, "asymmetry": 0.18}, "C13": {"Vzz_1e21_V_per_m2": 1.13, "asymmetry": 0.36}, "C14": {"Vzz_1e21_V_per_m2": -3.78, "asymmetry": 0.94}, "C15": {"Vzz_1e21_V_per_m2": 0.93, "asymmetry": 0.71}, "H1": {"Vzz_1e21_V_per_m2": 2.73, "asymmetry": 0.01, "isotope": "2H", "quadrupole_coupling_size_MHz": 0.189, "highest_NQR_line_MHz": 0.142}, "H2": {"Vzz_1e21_V_per_m2": 2.75, "asymmetry": 0.03, "isotope": "2H", "quadrupole_coupling_size_MHz": 0.19, "highest_NQR_line_MHz": 0.144}, "H3": {"Vzz_1e21_V_per_m2": 2.74, "asymmetry": 0.02, "isotope": "2H", "quadrupole_coupling_size_MHz": 0.189, "highest_NQR_line_MHz": 0.143}, "H4": {"Vzz_1e21_V_per_m2": 2.74, "asymmetry": 0.01, "isotope": "2H", "quadrupole_coupling_size_MHz": 0.19, "highest_NQR_line_MHz": 0.143}, "H5": {"Vzz_1e21_V_per_m2": 2.88, "asymmetry": 0.07, "isotope": "2H", "quadrupole_coupling_size_MHz": 0.199, "highest_NQR_line_MHz": 0.153}, "H6": {"Vzz_1e21_V_per_m2": 2.83, "asymmetry": 0.04, "isotope": "2H", "quadrupole_coupling_size_MHz": 0.195, "highest_NQR_line_MHz": 0.148}, "H7": {"Vzz_1e21_V_per_m2": 2.79, "asymmetry": 0.03, "isotope": "2H", "quadrupole_coupling_size_MHz": 0.193, "highest_NQR_line_MHz": 0.146}, "H8": {"Vzz_1e21_V_per_m2": 2.68, "asymmetry": 0.01, "isotope": "2H", "quadrupole_coupling_size_MHz": 0.185, "highest_NQR_line_MHz": 0.14}, "H9": {"Vzz_1e21_V_per_m2": 2.89, "asymmetry": 0.05, "isotope": "2H", "quadrupole_coupling_size_MHz": 0.2, "highest_NQR_line_MHz": 0.153}, "H10": {"Vzz_1e21_V_per_m2": 2.76, "asymmetry": 0.04, "isotope": "2H", "quadrupole_coupling_size_MHz": 0.191, "highest_NQR_line_MHz": 0.145}, "H11": {"Vzz_1e21_V_per_m2": 2.78, "asymmetry": 0.03, "isotope": "2H", "quadrupole_coupling_size_MHz": 0.192, "highest_NQR_line_MHz": 0.146}, "H12": {"Vzz_1e21_V_per_m2": 3.81, "asymmetry": 0.13, "isotope": "2H", "quadrupole_coupling_size_MHz": 0.264, "highest_NQR_line_MHz": 0.207}, "H13": {"Vzz_1e21_V_per_m2": 2.63, "asymmetry": 0.07, "isotope": "2H", "quadrupole_coupling_size_MHz": 0.182, "highest_NQR_line_MHz": 0.14}, "H14": {"Vzz_1e21_V_per_m2": 2.77, "asymmetry": 0.02, "isotope": "2H", "quadrupole_coupling_size_MHz": 0.192, "highest_NQR_line_MHz": 0.145}, "H15": {"Vzz_1e21_V_per_m2": 2.91, "asymmetry": 0.07, "isotope": "2H", "quadrupole_coupling_size_MHz": 0.201, "highest_NQR_line_MHz": 0.154}, "H16": {"Vzz_1e21_V_per_m2": 2.72, "asymmetry": 0.02, "isotope": "2H", "quadrupole_coupling_size_MHz": 0.188, "highest_NQR_line_MHz": 0.142}, "H17": {"Vzz_1e21_V_per_m2": 2.79, "asymmetry": 0.02, "isotope": "2H", "quadrupole_coupling_size_MHz": 0.193, "highest_NQR_line_MHz": 0.146}, "H18": {"Vzz_1e21_V_per_m2": 2.94, "asymmetry": 0.06, "isotope": "2H", "quadrupole_coupling_size_MHz": 0.203, "highest_NQR_line_MHz": 0.156}, "H19": {"Vzz_1e21_V_per_m2": 2.76, "asymmetry": 0.04, "isotope": "2H", "quadrupole_coupling_size_MHz": 0.191, "highest_NQR_line_MHz": 0.145}, "H20": {"Vzz_1e21_V_per_m2": 2.9, "asymmetry": 0.04, "isotope": "2H", "quadrupole_coupling_size_MHz": 0.2, "highest_NQR_line_MHz": 0.152}, "O1": {"Vzz_1e21_V_per_m2": 15.2, "asymmetry": 0.35, "Vzz_axis": "at 31° to its shortest bond (to C)", "isotope": "17O", "quadrupole_coupling_size_MHz": 9.39, "highest_NQR_line_MHz": 2.75}, "O2": {"Vzz_1e21_V_per_m2": -16.9, "asymmetry": 0.94, "Vzz_axis": "at 89° to the line to its nearest atom, an H", "isotope": "17O", "quadrupole_coupling_size_MHz": 10.5, "highest_NQR_line_MHz": 2.8}, "O3": {"Vzz_1e21_V_per_m2": -14.9, "asymmetry": 0.08, "Vzz_axis": "at 89° to its shortest bond (to C)", "isotope": "17O", "quadrupole_coupling_size_MHz": 9.19, "highest_NQR_line_MHz": 2.75}}}, "ground_state": {"method": "r²SCAN+rVV10", "program": "dft", "energy_above_hull_meV_per_atom": 124, "magnetic_order": "none"}, "notes_on_the_results": {"notes": ["By Löwdin's projections, O1's p orbital along the axis of Vzz holds 1.28 electrons, and the two across it 1.71 each on average; O2's p orbital along the axis of Vzz holds 1.91 electrons, and the two across it 1.50 each on average; O3's p orbital along the axis of Vzz holds 1.82 electrons, and the two across it 1.48 each on average. These counts move charge from anions to cations, so they compare only between sites with like neighbours, and to about 0.03 electron. In our tests such counts followed large changes of a gradient, but not always those of about 10%.", "Where the asymmetry is near 1, Vzz's sign and axis say little.", "The remaining notes are on the crystal's structure and ground state.", "Its volume ends 9% smaller than in the measured structure from which it began. The calculation leaves out thermal and zero-point expansion."]}, "run_times": {"this_property": ["r²SCAN+rVV10 single point with electric field gradients (76 atoms, 80 k-points): 34 s on 16 vCPUs (AMD EPYC).", "r²SCAN+rVV10 single point (76 atoms, 80 k-points): 48 s on 16 vCPUs (AMD EPYC).", "Together these used 22 vCPU-minutes."]}}